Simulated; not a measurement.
{"formula": "BaSrZrNbO6", "space_group": "F-43m", "property": "electric field gradients and quadrupole couplings", "method": {"name": "r²SCAN", "program": "dft", "known_error": "In our tests on 74 crystals, 83 quadrupole couplings of various elements lay typically 10% from the measured ones, and within 25% four times in five, though small ones can be far off."}, "notes": ["The gradients are for atoms at rest. Vzz is the tensor's principal value of largest size. A coupling is the size of eQVzz/h, for the isotope's tabulated quadrupole moment Q (Stone, IAEA, INDC(NDS)-0833, 2021)."], "structure": {"cell": {"a": 8.245}, "sites": [["Ba", "4a", 0, 0, 0], ["Sr", "4b", 0.5, 0.5, 0.5], ["Zr", "4c", 0.25, 0.25, 0.25], ["Nb", "4d", 0.75, 0.75, 0.75], ["O", "24g", 0.5047, 0.25, 0.25]], "relaxed_in": "r²SCAN", "starting_structure": "a calculated one from the Materials Project"}, "values": {"sites": {"Ba": {"Vzz_1e21_V_per_m2": 0.0}, "Sr": {"Vzz_1e21_V_per_m2": 0.0}, "Zr": {"Vzz_1e21_V_per_m2": 0.0}, "Nb": {"Vzz_1e21_V_per_m2": 0.0}, "O": {"Vzz_1e21_V_per_m2": 1.04, "asymmetry": 0.51, "Vzz_axis": "along ⟨110⟩", "isotope": "17O", "quadrupole_coupling_size_MHz": 0.641, "highest_NQR_line_MHz": 0.184}}}, "ground_state": {"method": "r²SCAN", "program": "dft", "energy_above_hull_meV_per_atom": 42, "magnetic_order": "none"}, "notes_on_the_results": {"notes": ["By Löwdin's projections, O's p orbital along the axis of Vzz holds 1.66 electrons, and the two across it 1.66 each on average. These counts move charge from anions to cations, so they compare only between sites with like neighbours, and to about 0.03 electron. In our tests an imbalance of under 0.2 electron followed the gradient poorly."]}, "run_times": {"this_property": ["r²SCAN single point with electric field gradients, 2 runs (10 atoms): 14 s (11×11×11 k-mesh) and 24 s (14×14×14 k-mesh) on 4 vCPUs (AMD EPYC).", "r²SCAN single point (10 atoms, 9×9×9 k-mesh): 13 s on 4 vCPUs (AMD EPYC).", "Together these used 3.4 vCPU-minutes."]}}